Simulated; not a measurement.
{"material": "amorphous Hf₆₉Sr₂₀Zr₁₁ oxynitride with 17% N", "family": "amorphous high-κ oxides", "design": {"base": "Hf", "second": "Zr", "second_percent": 11, "third": "Sr", "third_percent": 20, "fourth": null, "fourth_percent": 0, "nitrogen": 17}, "nominal_atomic_percent": {"Hf": 25.95, "N": 10.61, "O": 51.79, "Sr": 7.52, "Zr": 4.14}, "method": "One cell of this glass, which learned potentials quenched from the melt and DFT then relaxed. One cell's values scatter about the glass's. Springs kept the hot anions from pairing. So fast a quench leaves more disorder than a real glass has, and the composition may really crystallise or unmix. VASP then calculated the cells in r²SCAN+rVV10 at one k-point, without spin. A cell counts as relaxed if no force is over 0.15 eV/Å. A learned potential proposes how the ions follow a strain or a field, and directions in which it slides are pinned. That can leave one cell's modulus a fifth too high. The moduli are Voigt's averages, an upper bound. Neighbours are counted within 1.32 times the cation's usual distance to its three nearest anions, and their means are over the cations. The mean bond length averages each kind of bond's median. The formation energy is from the elements' crystals and molecules, whose runs had their own cutoff and k-meshes, with no correction. The electrons' responses are plain r²SCAN's. The spectrum is of independent electrons on a finer mesh, with the empty bands raised by HSE06's shift. Tauc's line is fitted where α is 30,000 to 200,000 per cm, and no gap is given where it ends well below the cells' lowest transitions. The index is at 633 nm, from ε∞ in a finite field, with that spectrum's dispersion.", "check_against_measurements": {"summary": "Against measurements on dense films and bulk glasses of oxides and oxynitrides, this method's mean error, and its root-mean-square error in a change, were: density 1% low and 5% (45 cases); Young's modulus 18% low and 21% (29 cases); index 1% high and 3% (34 cases); dielectric constant κ 3% low and 37% (76 cases); Tauc gap 13% low and 23% (31 cases, and 1 with no value). Over amorphous materials of all sorts, they were 1% high and 2% for 50 bond lengths, and 1% high and 13% for 53 coordination numbers. No formation energy or thermal conductivity was compared.", "properties": {"density": {"bar": "met", "least_change_taken_as_resolved": "12%"}, "Young's modulus": {"bar": "missed, with an error in a change of 21% (23% among films), against a bar of 11% and 64% for predicting no change", "least_change_taken_as_resolved": "26%"}, "refractive index": {"bar": "missed, with an error in a change of 4.1% among films, against a bar of 3.5% and 19% for predicting no change", "least_change_taken_as_resolved": "7%"}, "dielectric constant κ": {"bar": "missed, with an error in a change of 37% (45% among films), against a bar of 15% and 90% for predicting no change", "least_change_taken_as_resolved": "57%"}, "Tauc gap": {"bar": "missed, with an error in a change of 23%, against a bar of 9% and 39% for predicting no change", "least_change_taken_as_resolved": "26%"}, "mean bond length": {"bar": "missed, with an error in a change of 2.7% among films, against a bar of 2% and 22% for predicting no change", "least_change_taken_as_resolved": "4%"}, "mean coordination number": {"bar": "missed, with an error in a change of 13% (15% among films), against a bar of 10% and 69% for predicting no change", "least_change_taken_as_resolved": "17%"}}}, "atoms_in_the_cell": {"Hf": 25, "N": 10, "O": 50, "Sr": 7, "Zr": 4}, "density_g_per_cm3": 7.925, "youngs_modulus_gpa": 103.875, "mean_coordination": 6.139, "mean_bond_length_angstrom": 2.22, "formation_energy_ev_per_atom": -3.288, "static_dielectric_constant": 19.646, "refractive_index": 2.115, "tauc_gap_ev": 3.592, "bulk_modulus_gpa": 86.331, "shear_modulus_gpa": 39.969, "electronic_dielectric_constant": 4.288, "hse06_gap_between_levels_at_gamma_ev": 3.796, "failures": [], "structure_from_the_learned_potential": {"cubic_cell_side_angstrom": 11.028, "positions_angstrom": {"Hf": [[0.197, 5.18, 2.229], [1.437, 7.655, 0.234], [2.526, 2.344, 6.878], [1.163, 5.388, 5.635], [1.726, 8.242, 7.612], [7.981, 6.607, 3.838], [1.988, 0.489, 10.272], [7.112, 2.922, 1.444], [0.825, 8.141, 4.12], [2.8, 4.232, 0.564], [9.613, 8.448, 6.404], [6.792, 9.957, 2.661], [3.661, 10.444, 4.79], [1.8, 10.242, 2.115], [9.547, 0.217, 3.976], [10.412, 9.378, 9.678], [4.328, 10.603, 8.03], [5.626, 5.969, 10.687], [9.702, 8.378, 1.871], [7.036, 0.565, 10.184], [9.343, 3.824, 5.401], [4.457, 2.569, 9.403], [4.562, 9.254, 10.86], [7.506, 8.48, 9.81], [8.823, 5.607, 0.124]], "N": [[0.317, 10.19, 3.513], [0.011, 0.347, 9.872], [5.703, 2.416, 2.736], [5.906, 2.277, 10.956], [5.867, 10.652, 0.938], [8.568, 10.11, 10.457], [5.859, 9.635, 9.169], [0.358, 9.391, 0.632], [0.525, 7.649, 6.049], [3.08, 1.15, 8.623]], "O": [[0.208, 9.583, 7.761], [1.861, 6.327, 4.013], [4.326, 5.3, 1.103], [5.266, 9.403, 3.847], [0.827, 2.773, 7.651], [4.272, 3.313, 7.357], [7.108, 4.868, 0.86], [9.259, 6.207, 2.146], [8.965, 10.29, 2.134], [9.436, 7.574, 10.958], [3.161, 8.18, 0.967], [0.53, 7.284, 2.113], [7.387, 6.422, 9.759], [2.956, 4.139, 9.537], [2.134, 6.08, 7.416], [8.043, 4.579, 4.125], [10.216, 4.309, 0.767], [3.281, 10.692, 0.604], [5.696, 4.384, 9.198], [6.046, 6.445, 3.999], [9.995, 1.632, 2.653], [10.428, 4.971, 6.612], [9.199, 10.299, 5.923], [1.772, 3.885, 2.201], [5.735, 1.178, 8.529], [5.959, 7.86, 0.348], [1.372, 5.633, 0.286], [2.937, 9.591, 9.37], [7.649, 8.164, 2.471], [2.394, 0.801, 5.648], [0.783, 7.637, 9.367], [5.109, 10.877, 6.166], [10.872, 4.451, 4.106], [9.049, 4.425, 9.436], [8.349, 1.615, 0.496], [2.662, 8.988, 3.713], [4.956, 5.939, 6.452], [4.298, 6.779, 9.418], [7.498, 0.195, 4.011], [7.643, 3.499, 6.654], [3.311, 9.167, 6.663], [8.21, 1.619, 8.705], [9.795, 7.984, 3.983], [2.344, 3.796, 5.438], [3.226, 2.221, 0.157], [8.89, 8.418, 8.301], [3.269, 0.509, 3.081], [8.073, 7.328, 5.75], [9.706, 1.869, 5.334], [1.111, 0.93, 1.233]], "Sr": [[10.424, 0.905, 7.55], [5.66, 4.189, 4.915], [0.417, 4.722, 8.96], [5.801, 8.04, 6.01], [1.235, 2.117, 3.664], [7.221, 0.908, 6.343], [4.065, 7.081, 2.939]], "Zr": [[7.556, 3.502, 8.634], [10.075, 0.55, 0.82], [4.596, 1.244, 1.514], [3.998, 5.361, 7.978]]}}, "structure_relaxed_by_dft": {"cubic_cell_side_angstrom": 11.016, "positions_angstrom": {"Hf": [[10.941, 4.98, 2.184], [1.345, 7.518, 0.289], [2.547, 2.365, 6.855], [1.239, 5.358, 5.592], [1.776, 8.228, 7.609], [7.97, 6.621, 3.862], [2.026, 0.487, 10.236], [7.346, 2.994, 1.427], [0.894, 8.065, 4.103], [2.601, 4.205, 0.496], [9.656, 8.399, 6.36], [6.816, 9.975, 2.636], [3.696, 10.47, 4.761], [1.896, 10.159, 2.04], [9.573, 0.168, 3.967], [10.424, 9.326, 9.652], [4.337, 10.634, 7.996], [5.512, 5.978, 10.74], [9.739, 8.381, 1.954], [7.056, 0.573, 10.174], [9.35, 3.827, 5.434], [4.478, 2.612, 9.406], [4.541, 9.242, 10.819], [7.524, 8.487, 9.746], [8.675, 5.667, 0.148]], "N": [[0.277, 10.03, 3.364], [0.05, 0.303, 9.854], [5.954, 2.36, 2.719], [6.018, 2.365, 10.917], [5.895, 10.663, 0.886], [8.594, 10.106, 10.38], [5.856, 9.62, 9.15], [0.36, 9.285, 0.622], [0.578, 7.622, 6.04], [3.082, 1.197, 8.595]], "O": [[0.243, 9.533, 7.743], [2.083, 6.361, 4.116], [4.056, 5.36, 1.055], [5.28, 9.414, 3.824], [0.815, 2.85, 7.524], [4.291, 3.349, 7.362], [6.947, 4.955, 0.917], [9.213, 6.272, 2.126], [8.936, 10.27, 2.104], [9.399, 7.595, 10.97], [3.006, 8.285, 1.007], [0.534, 7.111, 2.179], [7.294, 6.447, 9.81], [2.868, 4.159, 9.486], [2.164, 6.07, 7.371], [8.09, 4.595, 4.128], [9.534, 4.03, 1.146], [3.357, 10.732, 0.57], [5.652, 4.438, 9.23], [6.036, 6.438, 4.021], [10.047, 1.579, 2.651], [10.413, 5.053, 6.57], [9.284, 10.276, 5.921], [1.569, 3.785, 2.107], [5.725, 1.19, 8.551], [5.827, 7.837, 0.459], [0.939, 5.448, 0.229], [2.936, 9.642, 9.326], [7.654, 8.178, 2.515], [2.384, 0.804, 5.634], [0.834, 7.578, 9.361], [5.124, 10.955, 6.142], [10.909, 4.447, 4.129], [9.045, 4.463, 9.519], [8.399, 1.55, 0.457], [2.673, 9.026, 3.724], [5.047, 5.973, 6.525], [4.197, 6.835, 9.451], [7.546, 0.119, 4.063], [7.664, 3.523, 6.687], [3.351, 9.186, 6.647], [8.236, 1.655, 8.675], [9.813, 7.912, 4.049], [2.446, 3.777, 5.365], [3.274, 2.284, 0.164], [8.91, 8.361, 8.279], [3.312, 0.537, 3.052], [8.038, 7.342, 5.767], [9.727, 1.867, 5.313], [1.156, 0.863, 1.199]], "Sr": [[10.478, 0.888, 7.53], [5.669, 4.209, 4.948], [0.368, 4.847, 8.812], [5.802, 8.077, 6.004], [1.282, 2.07, 3.651], [7.275, 0.921, 6.344], [4.125, 7.149, 2.898]], "Zr": [[7.551, 3.512, 8.681], [10.097, 0.505, 0.807], [4.73, 1.323, 1.496], [4.009, 5.388, 7.991]]}}, "run_times": ["melt and quench on the learned potential PET-MAD-S 1.6 (with VASP's single points, to correct its pressure), 6 runs (96 to 103 atoms): 7,170 to 8,631 s each on 4 vCPUs (AMD EPYC).", "r²SCAN+rVV10 relaxation in VASP, 6 runs (96 to 103 atoms): 389 to 808 s each on 16 vCPUs (AMD EPYC, Intel Xeon).", "r²SCAN response to a field in VASP, 4 runs (96 to 103 atoms): 1,351 to 2,582 s each on 16 vCPUs (AMD EPYC, Intel Xeon).", "r²SCAN+rVV10 force constants in VASP, 4 runs (96 to 103 atoms): 780 to 917 s each on 16 vCPUs (AMD EPYC).", "r²SCAN+rVV10 elastic constants in VASP, 6 runs (96 to 103 atoms): 851 to 1,833 s each on 16 vCPUs (AMD EPYC, Intel Xeon).", "HSE06 levels in VASP, 4 runs (96 to 103 atoms): 229 to 332 s each on 16 vCPUs (AMD EPYC, Intel Xeon).", "r²SCAN optical spectrum in VASP, 4 runs (96 to 103 atoms): 639 to 1,279 s each on 16 vCPUs (AMD EPYC, Intel Xeon)."]}